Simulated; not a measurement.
{"subject": "Diffusion of one Co adatom on Ir(111) with a quarter monolayer of N", "series": ["Adatoms on Ir(111) with a quarter monolayer of N, in which the adatom changes", "Co adatoms on Ir(111), with a quarter monolayer of an adsorbate, in which the adsorbate changes"], "substrate": "The cell has Ir₆₄N₄ and one adatom, in 10.84 × 10.84 Å at 60°, and is 23.4 Å high. It was cut from the fcc crystal (a = 3.834 Å in r²SCAN+rVV10), with close-packed rows along x, and its lowest 32 atoms are held. The added element's arrangement is a chosen model, p(2×2) and begun in the fcc hollows, and wasn't compared with others, such as mixed, clustered or misfitted ones. The clean slab was relaxed in each semilocal method, also from one random shake, which found nothing lower by over 0.02 eV. The lowest site's slab was also relaxed without its adatom. It ended under that clean slab, by 0.30 eV in r²SCAN+rVV10 (with atoms moved by up to 1.6 Å), 0.35 eV in PBEsol (with atoms moved by up to 1.6 Å) and 0.32 eV in RPBE (with atoms moved by up to 1.6 Å). So there adsorption energies count from that reconstructed layer, which this cell's size may select, and whose arrangement the site may or may not share. The clean surface's other values, the changes from it and the names of places are of the first structure. No other reconstruction was tried, whatever the real face does.", "method": {"r²SCAN+rVV10": "Plane-wave PAW in the DFT code, with a cutoff of 570 eV (the middle of a smooth one), 3 × 3 k-points centred on Γ, Gaussian smearing of 0.15 eV extrapolated to zero, and a dipole correction. Spin is collinear, with a free moment. Each site and saddle is converged to 0.03 eV/Å on DFT's own forces, and each saddle's DFT curvature along its path is negative or nearly zero, unless a doubt says otherwise. Forces had an SCF tolerance of 1e-6 eV an atom, which is looser than the default. Each energy had the default, and the program's search for lower electronic states.", "PBEsol": "Converged in the same way at its own lattice constant (-0.1%), with a cutoff of 510 eV. r²SCAN+rVV10's points didn't give its barriers, so it had a search of its own, from those paths.", "RPBE": "Converged in the same way at its own lattice constant (+1.4%), with a cutoff of 510 eV. Its points began at r²SCAN+rVV10's, and it had no search of its own for other sites or paths.", "search": "The learned potential PET-OMat-S v1.0.0, corrected to this case's 327 r²SCAN+rVV10 points, proposed the structures. From 10 unlike places it found 36 sites and traced 204 paths between sites. Exchange with the surface's atoms isn't covered. Every energy here is DFT's, but which sites a saddle joins, and the stability of each point in other directions, rest on that corrected potential.", "left_out": "The energies have no zero-point or thermal part, and no spin–orbit coupling. The cell is neutral, and the surface has no defects but those named."}, "known_errors": ["No measurement on a strained, capped, alloyed or partly covered metal was compared. Against 87 measured barriers on flat faces, mostly of metals, r²SCAN+rVV10's median error is 26% (0.08 eV), more often too high than too low, which misses our mark of 20%. Between cases that share an adatom or a substrate and differ by over 0.1 eV, it has the right order in 169 of 186 pairs, with a mean error of 47% of the mean difference. The measurements have errors too, and those of different laboratories sometimes differ severalfold. On the 67 that all three have, the median errors are 25% in r²SCAN+rVV10, 26% in PBEsol and 19% in RPBE.", "Against 26 measured adsorption energies of metal atoms, nearly all on metals, r²SCAN+rVV10's median error is 26% (0.53 eV; always guessing the measured median gives 15%), and it binds too strongly in 21. That misses our mark of 10%.", "A harder search from other starts, begun on another potential, was made for 24 random cases of this sort. It changed none of 31 barriers by over 0.03 eV, and 2 more had a value in only one of the searches. Rearranged structures are only met by chance, and it met one over 0.1 eV below the usual search's lowest in 1 of those cases. In one its lowest site was 1.6 eV (20%) higher.", "In 15 random cases on flat metals, two more layers with a finer k-mesh and more vacuum changed barriers by a mean of 0.01 eV (2% of their mean size) and at most 0.03 eV, and adsorption energies by a mean of 0.04 eV (1% or less of their mean size) and at most 0.14 eV. In 1 case the larger cell gave no barrier. In one more the two cells' lowest sites were unlike structures, 2.8 eV apart.", "In 11 random cases on flat metals, a wider cell changed barriers by a mean of 0.01 eV (3% of their mean size) and at most 0.07 eV, and adsorption energies by a mean of 0.04 eV (1% of their mean size) and at most 0.11 eV. In one more the two cells' lowest sites were unlike structures, 1.1 eV apart."], "meanings": "An adsorption energy is from the clean slab and the free atom, and is negative where the atom binds. A barrier for hopping is the highest saddle on the lowest route that was found from the adatom's lowest site to a copy of it, less that site's energy. A structure counts as rearranged, and not as a site, if an atom of the slab has left its place, or if the adatom lies over 2 Å below where it would touch the slab from above (by covalent radii). The capping N isn't counted in that height, so a site may lie between the caps or under them. At a site the N may have moved to the next hollow, but not off the slab.", "doubts": ["Some of these results are doubtful; see the notes after them."], "energies_eV": {"barrier for hopping, in the easiest direction": {"r²SCAN+rVV10": 0.769, "RPBE": 0.851}, "adsorption energy": {"r²SCAN+rVV10": -4.168, "PBEsol": -5.064, "RPBE": -3.645}}, "not_found": ["PBEsol has no barrier for hopping in the easiest direction, as its search ended with no route whose site and highest saddle it had both matched to converged ones."], "agreement_between_methods": ["The barrier for hopping spans 0.082 eV among these 2 methods, or 10% of their mean size.", "The adsorption energy spans 1.419 eV among these 3 methods, or 33% of their mean size.", "They agree on the sign of each energy that more than one of them gives."], "rates_per_second": {"about": "At 25, 100, 250 and 400 °C, for crossing one copy of that saddle from the site that its barrier counts from, by transition-state theory with no tunnelling or recrossing. The prefactors haven't been checked against measurements, and an error of 0.1 eV in a barrier changes a rate 49-fold at 25 °C and 5.6-fold at 400 °C.", "hopping, in the easiest direction": {"prefactor": "6.2e12, 7.8e12, 1.1e13, 1.4e13 (assumed to be kT/h, so these rates may be tenfold off or more)", "r²SCAN+rVV10": "6.2e-1, 3.2e2, 4.3e5, 2.5e7", "RPBE": "2.6e-2, 2.5e1, 6.9e4, 6.0e6", "fastest_over_slowest": "24, 13, 6.2, 4.1"}}, "routes_in_r²SCAN+rVV10": {"barrier for hopping, in the easiest direction": "Routes of this height span the whole plane. On the corrected potential one of them has 10 moves, of 0.4, 1.0, 0.1, 1.6, 0.2, 0.1, 0.2, 1.6, 0.1 and 1.0 Å, and advances by (2.7, -4.7) Å. A move of under 0.3 Å is the surface's own rearrangement, such as a dimer's flip. At its highest saddle it is mostly the surface's atoms that move."}, "sites_and_saddles_in_r²SCAN+rVV10": {"lowest site": {"nearest_neighbours_A": "1 N at 1.77, 1 N at 1.83, 1 Ir at 2.48, 1 Ir at 2.56, 1 Ir at 2.71", "height_over_the_clean_slab's_outermost_atom_A": 0.9, "most_displaced_atom_of_the_slab": "N, by 1.60 Å, with its neighbours 1 Ir at 1.93, 1 Ir at 1.94, 1 Ir at 1.95 Å", "adatom's_Bader_charge_e": 0.86, "adatom's_Hirshfeld_moment_muB": 1.72, "cell's_moment_muB": 2.06, "change_in_the_work_function_eV": -0.7, "atoms_around_the_adatom_A": "Co 0.00 0.00 0.00; N -1.68 0.19 -0.53; N 1.59 0.52 -0.73; Ir 0.23 1.40 -2.04; Ir -1.26 -1.12 -1.92; Ir 1.55 -1.07 -1.95; Ir -2.47 1.29 -1.92; Ir 2.90 1.31 -1.98; Ir 0.18 -3.32 -2.06"}, "saddle of the hop": {"energy_over_the_lowest_site_eV": 0.769, "nearest_neighbours_A": "1 N at 1.89, 1 Ir at 2.44, 1 Ir at 2.54, 1 Ir at 2.59", "height_over_the_clean_slab's_outermost_atom_A": 0.82, "most_displaced_atom_of_the_slab": "N, by 1.60 Å, with its neighbours 1 Co at 1.89, 1 Ir at 1.98, 1 Ir at 2.02, 1 Ir at 2.04 Å", "adatom's_Bader_charge_e": 0.7, "adatom's_Hirshfeld_moment_muB": 2.1, "cell's_moment_muB": 2.01, "change_in_the_work_function_eV": -0.68, "adatom's_rough_share_of_the_motion_along_the_path": 0.0, "atoms_around_the_adatom_A": "Co 0.00 0.00 0.00; N 1.49 0.93 -0.71; Ir -1.30 -0.70 -1.95; Ir 1.50 -0.72 -1.91; Ir 0.09 1.76 -1.90; Ir 0.10 -2.98 -1.97; Ir -2.59 1.64 -1.97; Ir 2.88 1.68 -1.89"}, "other site 1": {"energy_over_the_lowest_site_eV": 0.003, "nearest_neighbours_A": "1 N at 1.77, 1 N at 1.83, 1 Ir at 2.49, 1 Ir at 2.56, 1 Ir at 2.72", "height_over_the_clean_slab's_outermost_atom_A": 0.91, "most_displaced_atom_of_the_slab": "N, by 1.60 Å, with its neighbours 3 Ir at 1.94 Å", "adatom's_Bader_charge_e": 0.86, "adatom's_Hirshfeld_moment_muB": 1.72, "cell's_moment_muB": 1.94, "change_in_the_work_function_eV": -0.71, "atoms_around_the_adatom_A": "Co 0.00 0.00 0.00; N 0.67 -1.55 -0.53; N -1.23 1.13 -0.75; Ir -1.32 -0.50 -2.05; Ir 1.59 -0.53 -1.94; Ir 0.16 1.90 -1.95; Ir 0.12 -2.78 -1.92; Ir -2.58 1.86 -1.98; Ir 2.80 1.82 -2.07"}, "other site 2": {"energy_over_the_lowest_site_eV": 0.058, "nearest_neighbours_A": "1 N at 1.90, 1 Ir at 2.45, 1 Ir at 2.53, 1 Ir at 2.60", "height_over_the_clean_slab's_outermost_atom_A": 0.83, "most_displaced_atom_of_the_slab": "N, by 1.59 Å, with its neighbours 1 Co at 1.90, 1 Ir at 1.98, 1 Ir at 2.01, 1 Ir at 2.03 Å", "adatom's_Bader_charge_e": 0.71, "adatom's_Hirshfeld_moment_muB": 2.13, "cell's_moment_muB": 2.14, "change_in_the_work_function_eV": -0.69, "atoms_around_the_adatom_A": "Co 0.00 0.00 0.00; N 1.48 0.98 -0.69; Ir -1.30 -0.67 -1.96; Ir 1.50 -0.62 -1.94; Ir 0.10 1.78 -1.90; Ir 0.12 -2.94 -1.90; Ir -2.60 1.72 -1.98; Ir 2.87 1.69 -1.90; N 1.47 -3.78 -0.80"}, "other site 3": {"energy_over_the_lowest_site_eV": 0.083, "nearest_neighbours_A": "1 N at 1.91, 1 Ir at 2.44, 1 Ir at 2.51, 1 Ir at 2.64", "height_over_the_clean_slab's_outermost_atom_A": 0.85, "most_displaced_atom_of_the_slab": "N, by 1.57 Å, with its neighbours 3 Ir at 1.94 Å", "adatom's_Bader_charge_e": 0.72, "adatom's_Hirshfeld_moment_muB": 2.2, "cell's_moment_muB": 2.3, "change_in_the_work_function_eV": -0.73, "atoms_around_the_adatom_A": "Co 0.00 0.00 0.00; N 0.22 1.79 -0.64; Ir 0.21 -1.42 -1.98; Ir -1.20 1.05 -1.94; Ir 1.55 0.98 -1.90; Ir -2.45 -1.31 -1.91; Ir 2.93 -1.28 -2.01; Ir 0.26 3.35 -1.91"}}, "in_the_other_searches": {"PBEsol": {"lowest site": {"nearest_neighbours_A": "1 N at 1.74, 1 N at 1.79, 1 Ir at 2.45, 1 Ir at 2.49, 1 Ir at 2.64", "size_of_the_adatom's_moment_muB": 0.78}}}, "clean_surface": {"work_function_eV": {"r²SCAN+rVV10": 5.8, "PBEsol": 5.78, "RPBE": 5.55}, "top_layer's_d_band_centre_from_the_Fermi_level_eV": {"r²SCAN+rVV10": {"Ir": -2.42}}}, "free_atom": {"moment_muB": {"r²SCAN+rVV10": 3.0, "PBEsol": 3.0, "RPBE": 3.0}}, "notes_on_the_results": {"doubts": ["The search in r²SCAN+rVV10 ended with a site or path that DFT hadn't converged and that might change a barrier.", "The search in r²SCAN+rVV10 and PBEsol stopped at its limit of paths or time, with rival routes untraced, so a barrier may be too high, and the direction that is called the easiest is only the easiest that was found."]}, "run_times": ["r²SCAN+rVV10 relaxation of a bulk metal in the DFT code (1 atoms): 12 s on 8 vCPUs (AMD EPYC).", "r²SCAN+rVV10 relaxation of a clean slab (68 atoms): 1,289 s on 16 vCPUs (AMD EPYC).", "search for sites and paths on the learned potential PET-OMat-S v1.0.0 (69 atoms): 106 s on 8 vCPUs (Intel Xeon).", "r²SCAN+rVV10 single points that steer the search in the DFT code, 43 runs (69 atoms): 204 to 1,526 s each on 16 vCPUs (AMD EPYC, AMD EPYC 9755, Intel Xeon, Intel Xeon 6975P-C, Intel Xeon Platinum 8488C).", "search for sites and paths on the learned potential PET-OMat-S v1.0.0, corrected to the DFT points so far (69 atoms): 2,501 s on 8 vCPUs (AMD EPYC).", "search for sites and paths on the learned potential PET-OMat-S v1.0.0, corrected to the DFT points so far, 19 runs (69 atoms): 2,583 to 11,867 s each on 16 vCPUs (AMD EPYC, Intel Xeon).", "r²SCAN+rVV10 points that settle a minimum, and its search for lower states, in the DFT code, 4 runs (69 atoms): 1,365 to 4,110 s each on 16 vCPUs (AMD EPYC, Intel Xeon).", "r²SCAN+rVV10 points that settle a saddle, and its search for lower states, in the DFT code, 7 runs (69 atoms): 1,369 to 2,952 s each on 16 vCPUs (AMD EPYC, Intel Xeon).", "r²SCAN+rVV10 single points that steer the search in the DFT code, 56 runs (69 atoms): 13 to 40 s each on one H100.", "r²SCAN+rVV10 points that settle a minimum, and its search for lower states, in the DFT code, 11 runs (69 atoms): 43 to 89 s each on one H100.", "r²SCAN+rVV10 points that settle a saddle, and its search for lower states, in the DFT code, 16 runs (69 atoms): 52 to 192 s each on one H100.", "r²SCAN+rVV10 single point of a clean slab, with the search for lower states, in the DFT code (68 atoms): 1,452 s on 16 vCPUs (AMD EPYC).", "r²SCAN+rVV10 states of a free atom in the DFT code (1 atoms): 275 s on 8 vCPUs (AMD EPYC).", "PBEsol relaxation of a bulk metal in the DFT code (1 atoms): 8 s on 8 vCPUs (AMD EPYC).", "PBEsol relaxation of a clean slab, 2 runs (68 atoms): 61 to 479 s each on 16 vCPUs (Intel Xeon).", "PBEsol single point of a clean slab, with the search for lower states, in the DFT code (68 atoms): 779 s on 16 vCPUs (Intel Xeon).", "PBEsol states of a free atom in the DFT code (1 atoms): 52 s on 8 vCPUs (AMD EPYC).", "PBEsol points that settle a saddle, and its search for lower states, in the DFT code, 7 runs (69 atoms): 44 to 63 s each on one H100.", "PBEsol points that settle a minimum, and its search for lower states, in the DFT code, 5 runs (69 atoms): 34 to 44 s each on one H100.", "PBEsol single points that steer the search in the DFT code, 34 runs (69 atoms): 13 to 41 s each on one H100.", "RPBE relaxation of a bulk metal in the DFT code (1 atoms): 9 s on 8 vCPUs (AMD EPYC).", "RPBE relaxation of a clean slab, 2 runs (68 atoms): 99 to 802 s each on 16 vCPUs (AMD EPYC, Intel Xeon).", "RPBE single point of a clean slab, with the search for lower states, in the DFT code (68 atoms): 620 s on 16 vCPUs (Intel Xeon).", "RPBE states of a free atom in the DFT code (1 atoms): 26 s on 8 vCPUs (AMD EPYC).", "RPBE points that settle a saddle, and its search for lower states, in the DFT code, 3 runs (69 atoms): 39 to 55 s each on one H100.", "RPBE points that settle a minimum, and its search for lower states, in the DFT code, 3 runs (69 atoms): 39 to 42 s each on one H100.", "r²SCAN+rVV10 relaxation of a clean slab (68 atoms): 20 s on one H100.", "r²SCAN+rVV10 single point of a clean slab, with the search for lower states, in the DFT code (68 atoms): 48 s on one H100.", "PBEsol relaxation of a clean slab (68 atoms): 19 s on one H100.", "PBEsol single point of a clean slab, with the search for lower states, in the DFT code (68 atoms): 25 s on one H100.", "RPBE relaxation of a clean slab (68 atoms): 17 s on one H100.", "RPBE single point of a clean slab, with the search for lower states, in the DFT code (68 atoms): 29 s on one H100."]}